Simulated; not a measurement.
{"formula": "Au3SbS3", "space_group": "R3c", "property": "refractive index and optical absorption", "method": {"name": "r²SCAN by independent particles, moved to HSE06's gap, without excitons, local fields, phonons or spin–orbit coupling", "program": "dft", "known_error": "In our tests on 54 crystals with direct gaps over 1.2 eV, it missed the refractive index measured below the gap by 3% on average, while Abbe numbers were about a quarter too high, and absorption near the edge was often only half the measured."}, "notes": ["Local fields, which are strong in a molecule or a molecular ion, would lower the index most along its bonds, and can halve the birefringence. If p, d or f levels of Au and Sb form a band edge, spin–orbit coupling mixes them, which can brighten a weak or forbidden transition, though not one that parity forbids, and can shrink the spread between polarisations.", "The onsets share the error of HSE06's gap. In our tests on 150 semiconductors to which it gave 1 to 4 eV, HSE06 missed the measured gap by 0.3 eV on average, and was up to about 1 eV too narrow in ionic ones.", "Coordinates of k are in the reciprocal axes of the conventional cell.", "The remaining notes are on the crystal's structure and ground state.", "The gap in r²SCAN is typically 20 to 30% too narrow, by our tests."], "caution": "Some of these results are doubtful; see the notes after them.", "values": {"refractive_index_at_long_wavelengths": 3.07, "electronic_permittivity": 9.43, "refractive_index_at_589_nm": 3.58, "refractive_index_at_589_nm_by_polarisation": {"across c": 3.61, "along c": 3.5}, "birefringence_at_long_wavelengths": 0.006, "birefringence_at_589_nm": 0.107, "abbe_number": null, "onset_of_direct_absorption_at_1_per_μm_eV": 2.34, "onset_above_band_gap_eV": 0.34, "onset_of_direct_absorption_at_10_per_μm_eV": 2.57, "direct_absorption_at_589_nm_per_μm": 0, "efficiency_of_an_ideal_solar_cell_0.5_μm_thick_by_direct_absorption_percent": 13.0}, "structure": {"cell": {"a": 10.95, "c": 9.265}, "sites": [["Au", "18b", 0.0629, 0.281, 0], ["Sb", "6a", 0, 0, 0.3147], ["S", "18b", 0.2103, 0.4445, 0.8309]], "relaxed_in": "r²SCAN", "starting_structure": "a guess, made by putting other elements into another crystal's structure, and relaxing or resizing it with learned potentials"}, "ground_state": {"method": "r²SCAN", "program": "dft", "energy_above_hull_meV_per_atom": 3, "magnetic_order": "none"}, "notes_on_the_results": {"notes": ["Every transition is moved up by 0.50 eV, which makes the least direct gap 2.32 eV, as in HSE06. The band gap in HSE06 is 2.00 eV, and without phonons nothing is absorbed between the two.", "The transition across r²SCAN's least direct gap, at a point near k = (0.36, 0, 0.12), is weak: its Kane energy 2|p|²/m is 0.12 eV, as a mean over polarisations (0.18 across c and 0.00 along c). The first transition at that point whose mean Kane energy is 1 eV or more lies 0.12 eV higher.", "Some polarisation reaches 1 per μm at 2.33 eV, and at 2.44 eV all of them do, a spread of 0.11 eV. By axis, it is first reached at 2.33 eV across c and 2.44 eV along c.", "Up to 9 eV, the mean ε₂, smoothed, has peaks of 13 at 3.4 eV and 12 at 4.5 eV.", "The mean index rises by 0.6248 from 656 to 486 nm, for an Abbe number of 4.1, which doesn't count, since the crystal absorbs at or near those wavelengths.", "Sunlight (AM1.5G) offers 14.5 mA/cm² above the band gap of 2.00 eV, of which a film 500 nm thick on a mirror, with no reflection at its front, absorbs 8.4. With only the radiative loss of a perfect absorber with that gap, a film's efficiency would be 13.0%. That counts only direct absorption. With so indirect a gap a real film also absorbs with a phonon's help, as silicon does, and could be far more efficient.", "Spin–orbit coupling, which is left out, narrows the least direct gap by 0.21 eV, and may move the onsets by as much.", "The remaining notes are on the crystal's structure and ground state.", "Learned potentials relaxed some other structures of this formula and put them higher, and DFT didn't calculate them, so one may still be lower."]}, "run_times": {"this_property": ["HSE06 single point with band energies (14 atoms, 54 k-points, bands at 4 k-points): 1.7 min on 16 vCPUs (AMD EPYC).", "r²SCAN single point with independent-particle optics, 2 runs (14 atoms, 4×4×4 k-mesh): 41 s (1 k-point for the optics, 24 empty bands) and 14 min (60 empty bands) on 4 vCPUs (AMD EPYC).", "Together these used 87 vCPU-minutes."]}}